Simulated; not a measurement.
{"material": "amorphous SiO₂/largely crystalline HfO₂ with an oxide layer of 75% Dy and 25% Cs", "family": "dipole layers between amorphous silica and largely crystalline hafnia", "design": {"dopant": "Dy", "codopant": "Cs", "share": 25}, "added_cations_1e14_per_cm2": {"Cs": 1.81, "Dy": 5.44}, "method": "Learned potentials made this structure. NEP89 quenched the two films, and PET-MAD relaxed them, and then, with every mass set to 25 u, melted the middle of the stack at 5000 K, held it at 3200 K for 4.5 ps, cooled it to 1400 K in 9 ps and then to 100 K, and relaxed it. r²SCAN in our DFT code at 500 eV (PAW, Γ point, dipole correction) then relaxed it for up to 12 steps, towards 0.12 eV/Å. Atoms tagged 0 stayed where the potentials put them, and those tagged 2 moved as one body. The undoped stacks' and crystalline oxides' values were calculated beforehand in our DFT code, with the same PAW files. A threshold shift is the vacuum step of a blank, which is the same stack with a layer of HfO₂, less this stack's. The learned potential is poor for open 4f shells, so it melted Y in place of Dy, and only the DFT relaxation tells the two apart. There Dy is trivalent, with its 4f electrons held in the core, so their levels are left out of the gap.", "check_against_measurements": "This method missed its check: for six elements, differences between mean shifts were 0.32 V off, where 0.25 was allowed and predicting no change gives 0.44. That supports a large change's direction, and not its size. The other quantities are unchecked. No measured shift was compared for Cs. Measured with Dy alone, in other stacks: about −0.25 V from a 1 nm cap, of which an unknown share reached the interface (Van Elshocht et al., Journal of Vacuum Science and Technology B 27, 209, 2009).", "limits": "There is no silicon channel, gate metal or fixed charge, and the layer was put at the interface by hand. The potentials have no explicit long-range electrostatics. PET-MAD's energies favour large dipoles more than r²SCAN's do, so it probably exaggerates differences between layers. The slab's free faces can set its gap. The melt's height is fixed by an assumed volume for each oxide, which the added thickness mostly repeats.", "note": "This is one small glass. Its step scatters from glass to glass by 0.6 to 1.2 V, depending on the layer, so only the mean of many is a prediction. A state's shares are as our DFT code divides it among the atoms, and another division would give other shares.", "caution": "Some of these results are doubtful; see the notes after them.", "zero_of_the_shifts": "The blank only adds HfO₂ to HfO₂, which should shift nothing, yet its vacuum step lies 0.26 ± 0.05 V from that of the stack with no layer, for an unknown cause. So the zero of these shifts is unsure by about that much, and those from the blank were mostly more negative than the measured ones.", "threshold_shift_of_all_cells_V": {"mean": -0.76, "standard_error": 0.079, "cells": 125, "mean_from_the_stack_with_no_layer": -0.489}, "r2SCAN": {"vacuum_step_hafnia_less_silica_eV": 1.048, "slab_gap_eV": 2.997, "highest_filled_state_shares": {"Si": 0.0, "O": 0.96, "Hf": 0.04, "Dy": 0.0, "Cs": 0.0}, "lowest_empty_state_shares": {"Si": 0.35, "O": 0.63, "Hf": 0.0, "Dy": 0.0, "Cs": 0.02}, "threshold_shift_V": -2.289, "largest_force_left_eV_per_angstrom": 0.104, "dopants": {"Cs": {"effective_coordination_number": 8.63, "oxygen_bond_angstrom": 3.247, "share_of_its_oxygens_on_Si": 0.95, "share_of_its_oxygens_on_Hf": 0.14}, "Dy": {"effective_coordination_number": 5.63, "oxygen_bond_angstrom": 2.248, "share_of_its_oxygens_on_Si": 0.52, "share_of_its_oxygens_on_Hf": 0.59}}, "Si_O_Si_bridges": 41, "oxygens_on_one_Si": 14, "O_O_bonds": 0}, "structure_from_the_learned_potentials": {"cell_angstrom": [10.5, 10.5, 30.0], "elements": "Si Si O O O O Si Si O Si Si Si O O Si O O O O O Si Si Si O Si Si O O Si Si O Si O O O O O Si Si O O O O O O O O O O O Si O Si O O O Si O O O Si O O O O O O O O Si Si O O O O O Hf Hf Hf O O O Hf O O O O O Hf O Hf O Hf O O O O Hf O O Hf O Hf Hf Hf O O Hf Hf O Hf O O O O O Hf O O O O O Hf Hf Hf O Hf O Hf O O O O O O Hf O O O O O Hf O Hf O O Dy Dy O O Dy O O O Dy Cs O O Dy Cs Dy O", "tags": "111011101000100000101010100111110001000011100110010010100101111001100101112111111212122221212121122212221112112222121112212121122211112222221121111111111111111111", "positions_angstrom": [[2.174, 0.394, 12.571], [8.001, 1.143, 9.44], [2.362, 5.75, 9.748], [2.651, 1.291, 7.434], [2.986, 10.349, 13.832], [7.49, 8.035, 10.363], [4.318, 7.801, 12.288], [8.625, 1.405, 6.325], [7.519, 4.656, 11.683], [2.862, 2.906, 7.365], [1.826, 6.92, 8.718], [10.411, 3.842, 6.275], [6.069, 0.979, 14.256], [6.499, 3.457, 7.598], [7.624, 4.631, 7.642], [4.256, 3.054, 6.444], [7.015, 5.874, 6.818], [8.949, 10.359, 5.902], [5.87, 6.252, 15.783], [7.37, 8.236, 5.777], [9.489, 0.511, 12.124], [3.783, 0.12, 7.472], [3.556, 4.612, 10.044], [3.461, 9.398, 6.441], [7.526, 4.892, 13.298], [7.291, 8.768, 8.983], [8.755, 1.414, 7.968], [4.493, 10.31, 16.472], [9.971, 3.023, 13.659], [6.849, 4.135, 10.279], [0.075, 2.404, 14.964], [2.39, 4.184, 15.798], [2.096, 7.242, 5.572], [6.136, 8.044, 8.093], [7.091, 1.838, 5.839], [2.786, 4.027, 14.145], [9.135, 4.276, 7.188], [0.604, 6.722, 6.059], [6.324, 7.329, 6.629], [3.176, 3.6, 8.823], [2.546, 1.963, 12.393], [9.107, 1.975, 12.76], [7.215, 2.512, 10.032], [7.843, 4.937, 9.206], [9.776, 2.42, 5.693], [6.586, 8.574, 14.792], [1.596, 8.351, 9.453], [1.421, 3.504, 6.858], [3.222, 7.095, 7.894], [8.78, 4.106, 14.016], [3.409, 7.758, 6.416], [8.639, 8.682, 8.024], [7.124, 7.155, 15.367], [4.869, 7.239, 5.908], [3.771, 7.956, 10.762], [10.0, 7.893, 5.794], [8.78, 8.806, 6.375], [2.525, 10.217, 11.152], [7.026, 10.352, 9.231], [6.229, 4.197, 13.91], [2.234, 3.478, 12.716], [2.524, 2.741, 16.527], [3.081, 4.274, 11.577], [5.224, 0.85, 7.248], [3.758, 9.966, 8.933], [0.622, 3.746, 12.697], [5.229, 4.545, 10.123], [0.204, 5.249, 5.438], [0.657, 6.54, 7.676], [2.927, 9.14, 10.055], [5.748, 2.313, 6.726], [9.207, 0.803, 10.5], [9.895, 4.917, 18.293], [6.392, 9.694, 20.988], [7.81, 2.547, 24.556], [0.992, 4.868, 16.151], [4.951, 10.011, 14.512], [2.942, 4.027, 20.234], [9.559, 8.609, 20.422], [6.022, 1.112, 18.659], [3.361, 1.823, 20.332], [2.56, 6.051, 24.55], [8.508, 6.392, 18.423], [10.252, 2.55, 24.499], [3.485, 5.297, 16.18], [7.812, 6.045, 24.551], [2.554, 9.55, 24.554], [10.206, 7.802, 22.542], [8.957, 7.799, 24.129], [6.986, 4.991, 18.49], [6.37, 9.546, 23.029], [3.396, 5.801, 19.392], [8.958, 0.796, 24.131], [10.209, 7.552, 18.912], [7.483, 4.293, 22.739], [5.16, 9.187, 12.58], [10.483, 1.463, 18.684], [3.704, 0.798, 24.129], [4.956, 0.797, 22.544], [7.485, 0.794, 22.743], [1.468, 0.886, 19.874], [4.957, 7.796, 22.542], [3.704, 7.8, 24.126], [3.706, 4.299, 24.131], [8.222, 1.371, 18.848], [4.148, 9.452, 19.948], [8.66, 9.796, 12.678], [1.121, 6.052, 23.023], [5.709, 7.941, 20.276], [1.538, 3.873, 18.878], [6.37, 6.046, 23.028], [7.484, 7.798, 22.741], [4.956, 4.297, 22.546], [10.208, 0.798, 22.543], [0.875, 9.649, 20.761], [10.253, 6.051, 24.496], [10.302, 4.22, 20.294], [2.675, 0.45, 18.269], [8.709, 5.49, 20.506], [2.234, 7.802, 22.735], [2.235, 0.801, 22.738], [7.705, 7.78, 19.691], [6.369, 2.544, 23.029], [3.721, 9.157, 17.967], [1.118, 9.551, 23.024], [6.211, 2.525, 20.951], [5.108, 0.782, 20.464], [10.248, 9.551, 24.498], [1.121, 2.55, 23.026], [2.559, 2.55, 24.555], [8.606, 2.942, 19.984], [8.802, 10.203, 19.678], [2.348, 7.95, 17.419], [4.366, 3.54, 18.812], [4.995, 9.546, 24.496], [8.957, 4.295, 24.126], [5.001, 2.546, 24.503], [5.003, 6.05, 24.502], [7.806, 9.547, 24.562], [2.235, 4.3, 22.739], [1.145, 5.644, 20.8], [7.067, 4.327, 20.384], [10.207, 4.296, 22.541], [4.189, 1.963, 17.563], [0.546, 0.282, 12.589], [1.068, 2.662, 20.966], [7.201, 8.267, 12.43], [4.499, 5.629, 14.186], [8.412, 2.11, 17.007], [5.318, 2.976, 16.381], [7.017, 2.529, 15.295], [5.464, 6.645, 12.386], [8.258, 7.103, 16.5], [5.215, 7.71, 18.339], [1.462, 6.194, 18.336], [0.02, 3.58, 9.848], [6.041, 6.011, 20.926], [3.305, 7.396, 13.474], [4.946, 5.486, 17.789], [0.662, 8.444, 14.985], [0.091, 2.992, 17.097], [7.75, 6.452, 13.861]]}, "structure_after_r2SCAN": {"cell_angstrom": [10.5, 10.5, 30.0], "elements": "Si Si O O O O Si Si O Si Si Si O O Si O O O O O Si Si Si O Si Si O O Si Si O Si O O O O O Si Si O O O O O O O O O O O Si O Si O O O Si O O O Si O O O O O O O O Si Si O O O O O Hf Hf Hf O O O Hf O O O O O Hf O Hf O Hf O O O O Hf O O Hf O Hf Hf Hf O O Hf Hf O Hf O O O O O Hf O O O O O Hf Hf Hf O Hf O Hf O O O O O O Hf O O O O O Hf O Hf O O Dy Dy O O Dy O O O Dy Cs O O Dy Cs Dy O", "tags": "111011101000100000101010100111110001000011100110010010100101111001100101112111111212122221212121122212221112112222121112212121122211112222221121111111111111111111", "positions_angstrom": [[2.018, 0.349, 12.54], [7.992, 1.141, 9.438], [2.344, 5.742, 9.742], [2.651, 1.291, 7.434], [2.832, 10.276, 13.772], [7.478, 8.022, 10.354], [4.219, 7.746, 12.242], [8.625, 1.405, 6.325], [7.491, 4.669, 11.661], [2.862, 2.906, 7.365], [1.826, 6.92, 8.718], [10.411, 3.842, 6.275], [5.866, 0.929, 14.187], [6.499, 3.457, 7.598], [7.624, 4.631, 7.642], [4.256, 3.054, 6.444], [7.015, 5.874, 6.818], [8.949, 10.359, 5.902], [5.661, 6.195, 15.718], [7.37, 8.236, 5.777], [9.377, 0.492, 12.107], [3.783, 0.12, 7.472], [3.532, 4.595, 10.065], [3.461, 9.398, 6.441], [7.409, 4.885, 13.278], [7.291, 8.768, 8.983], [8.755, 1.414, 7.968], [4.212, 10.241, 16.398], [9.84, 3.036, 13.621], [6.83, 4.134, 10.275], [-0.022, 2.398, 14.891], [2.121, 4.232, 15.745], [2.096, 7.242, 5.572], [6.136, 8.044, 8.093], [7.091, 1.838, 5.839], [2.591, 4.011, 14.111], [9.135, 4.276, 7.188], [0.604, 6.722, 6.059], [6.324, 7.329, 6.629], [3.176, 3.6, 8.823], [2.316, 1.935, 12.376], [9.036, 1.986, 12.674], [7.207, 2.514, 10.004], [7.843, 4.937, 9.206], [9.776, 2.42, 5.693], [6.39, 8.539, 14.766], [1.562, 8.37, 9.39], [1.421, 3.504, 6.858], [3.222, 7.095, 7.894], [8.65, 4.102, 13.998], [3.409, 7.758, 6.416], [8.639, 8.682, 8.024], [6.911, 7.118, 15.344], [4.869, 7.239, 5.908], [3.693, 7.95, 10.713], [10.0, 7.893, 5.794], [8.78, 8.806, 6.375], [2.422, 10.243, 11.094], [7.026, 10.352, 9.231], [6.088, 4.172, 13.808], [2.069, 3.463, 12.689], [2.232, 2.809, 16.498], [3.001, 4.209, 11.56], [5.224, 0.85, 7.248], [3.758, 9.966, 8.933], [0.47, 3.799, 12.642], [5.206, 4.519, 10.12], [0.204, 5.249, 5.438], [0.657, 6.54, 7.676], [2.876, 9.157, 10.035], [5.748, 2.313, 6.726], [9.196, 0.773, 10.467], [9.532, 4.864, 18.214], [5.968, 9.663, 20.896], [7.311, 2.513, 24.47], [0.721, 4.925, 16.072], [4.771, 9.958, 14.5], [2.556, 4.018, 20.188], [9.097, 8.61, 20.353], [5.653, 1.141, 18.578], [2.978, 1.815, 20.198], [2.061, 6.018, 24.463], [8.139, 6.334, 18.406], [9.752, 2.516, 24.412], [3.233, 5.342, 16.07], [7.313, 6.012, 24.465], [2.054, 9.517, 24.467], [9.706, 7.769, 22.456], [8.457, 7.765, 24.042], [6.607, 4.965, 18.392], [5.87, 9.513, 22.942], [3.0, 5.804, 19.352], [8.458, 0.762, 24.044], [9.814, 7.497, 18.932], [6.984, 4.26, 22.653], [5.043, 9.132, 12.54], [10.112, 1.485, 18.623], [3.204, 0.764, 24.042], [4.456, 0.763, 22.458], [6.986, 0.761, 22.656], [1.098, 0.864, 19.787], [4.457, 7.762, 22.456], [3.204, 7.766, 24.039], [3.207, 4.265, 24.044], [7.878, 1.36, 18.704], [3.723, 9.444, 19.854], [8.453, 9.842, 12.646], [0.621, 6.018, 22.936], [5.281, 7.909, 20.195], [1.189, 3.849, 18.799], [5.871, 6.012, 22.941], [6.985, 7.764, 22.654], [4.456, 4.263, 22.459], [9.708, 0.764, 22.457], [0.416, 9.656, 20.662], [9.753, 6.017, 24.41], [9.885, 4.146, 20.211], [2.309, 0.471, 18.142], [8.284, 5.424, 20.409], [1.734, 7.768, 22.648], [1.736, 0.767, 22.651], [7.283, 7.735, 19.634], [5.87, 2.51, 22.942], [3.323, 9.159, 17.878], [0.618, 9.518, 22.937], [5.747, 2.506, 20.877], [4.722, 0.757, 20.394], [9.749, 9.518, 24.412], [0.621, 2.516, 22.939], [2.059, 2.517, 24.468], [8.165, 2.887, 19.914], [8.378, 10.149, 19.45], [1.956, 7.932, 17.36], [4.04, 3.582, 18.766], [4.495, 9.513, 24.41], [8.458, 4.262, 24.04], [4.501, 2.513, 24.416], [4.503, 6.017, 24.416], [7.306, 9.513, 24.475], [1.735, 4.266, 22.653], [0.714, 5.584, 20.706], [6.627, 4.28, 20.294], [9.707, 4.262, 22.454], [3.868, 1.987, 17.542], [0.406, 0.15, 12.554], [0.66, 2.613, 20.877], [7.072, 8.245, 12.427], [4.334, 5.54, 14.127], [8.14, 2.126, 16.878], [4.974, 2.945, 16.275], [6.713, 2.519, 15.258], [5.354, 6.588, 12.31], [8.028, 7.077, 16.478], [4.815, 7.708, 18.251], [1.064, 6.188, 18.342], [-0.003, 3.55, 9.849], [5.596, 5.967, 20.817], [3.18, 7.319, 13.388], [4.58, 5.526, 17.755], [0.482, 8.136, 14.848], [-0.18, 3.008, 17.032], [7.594, 6.439, 13.848]]}, "notes_on_the_results": {"known_limit": "Where our DFT code holds a lanthanide's 4f shell in the core, it uses pslibrary's PAW files with an added f projector. That projector was set by agreement with VASP, so a repeat in VASP isn't wholly independent. "}, "run_times": ["melt and quench of 2 cells with the learned potential PET-MAD, 64 runs (162 atoms): 1,912 to 5,877 s each on 4 vCPUs (AMD EPYC, Intel Xeon).", "r²SCAN relaxation in our DFT code, 126 runs (162 atoms): 134 to 1,678 s each on 16 vCPUs (AMD EPYC, Intel Xeon).", "HSE06 single point in our DFT code, 4 runs (162 atoms): 499 to 772 s each on 16 vCPUs (AMD EPYC)."]}